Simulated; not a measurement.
{"formula": "W2MnFe3", "space_group": "R-3m", "property": "magnetocrystalline anisotropy and orbital moments", "method": {"name": "r²SCAN with spin–orbit coupling, in the projected form, by second variation, summed by tetrahedra, without the spins' canting", "program": "dft", "known_error": "On 20 ferromagnetic metals in our tests, given their measured structures and orders, it had the measured easy direction for 16 and the anisotropy constant within a factor of two for 10, but another order can reverse its sign. r²SCAN has no unique form for spins that can tilt. On 60 random magnets with small cells, in the DFT code but with smearing, older PAW data and coarser k-meshes, the spin–orbit part in its multicollinear form, which we trust less, differed from the projected form's by a median of 21%, and had the other sign for 6."}, "notes": ["With so heavy an element, second variation can be a third off a self-consistent result.", "The anisotropy is for 0 K, and includes the dipolar energy. We haven't tested the orbital moments against measurements.", "The remaining notes are on the crystal's structure and ground state.", "r²SCAN puts the magnetic metals Cr, Fe and Co too low in energy beside many of their compounds, so one that has been made can seem unstable, most of all where that element is among its competing phases.", "r²SCAN can give a metal moments that are too large, or that the real one lacks, and can choose the wrong order."], "caution": "The crystal's structure or ground state is in some doubt; see the notes after the results.", "values": {"anisotropy_constant_MJ_per_m3": -14.9, "anisotropy_energy_meV_per_magnetic_atom": -1.8, "easy_plane_at_right_angles_to": "c", "direction_is_clear_of_the_k_point_error": true, "orbital_moments_μB": {"spins along c": {"W": -0.017, "Mn": 0.03, "Fe": 0.077}, "spins along a": {"W": -0.008, "Mn": 0.006, "Fe": 0.086}}}, "structure": {"cell": {"a": 4.733, "c": 11.915}, "sites": [["W", "6c", 0, 0, 0.3745], ["Mn", "3a", 0, 0, 0], ["Fe", "9d", 0.5, 0, 0.5]], "relaxed_in": "r²SCAN", "starting_structure": "a calculated one from the Alexandria database"}, "ground_state": {"method": "r²SCAN", "program": "dft", "energy_above_hull_meV_per_atom": 145, "magnetic_order": "antiferromagnetic", "kind_of_order_is_decided_in_this_method": false}, "notes_on_the_results": {"notes": ["In the calculated order, spins are parallel out to 2.37 Å, and opposed in half of the Fe–Mn pairs at 2.41 Å. The real crystal's pattern can be another.", "Spin–orbit coupling is added to the collinear state by second variation. In r²SCAN the spin moments within atomic spheres are W ±0.04, Mn ±2.74, Fe ±2.39 μB. The magnetic atoms are taken to be those of Mn and Fe.", "The spins lie in the plane at right angles to c. Along c they cost 1.79 meV per magnetic atom more, so K = −14.88 MJ/m³, to within about 0.22 from the k-points and how they are summed.", "In meV per magnetic atom, the energy along a less that along c is made of −1.64 from spin–orbit coupling in second variation with smearing, −0.05 from removing the smearing and −0.10 from the dipolar fields between the atoms (without a sample's shape). Half the change in each element's spin–orbit energy is W −1.37, Mn −0.26, Fe +0.05. That splits what two elements cause together equally between them, and would add up to the first part if second order were exact.", "Orbital moments are means over a site's atoms, projected on orthogonalised (Löwdin) atomic orbitals, in second variation, and positive where parallel to the atom's spin.", "The dipolar part is summed over the spin density of the run without spin–orbit coupling. It leaves out each atom's field on itself, taking an atom to be all the points that lie nearest to it.", "In its projected form, r²SCAN sees the spin density only along the direction that is being tested, so a tilt of the spins away from that direction has no exchange field. Symmetry lets the spins cant when they lie along some of these directions. The projected form leaves out the energy of that canting, which can exceed the whole anisotropy, and reverse its sign.", "The finest k-mesh has 2,048 points. The directions' energies are summed on it by tetrahedra, which have no smearing but converge more slowly with the k-mesh. The density, the spin and orbital moments and the elements' shares have a Gaussian smearing of 0.1 eV. The PAW data and the cutoff, of 561 eV, are the defaults of the DFT code.", "The remaining notes are on the crystal's structure and ground state.", "Another structure of this formula, one from OQMD in space group P6_3/mmc, lies 8 meV per atom below the crystal.", "In its magnetic order, a distortion shifts atoms by up to 0.06 Å, which is averaged out in the structure that is given."]}, "run_times": {"this_property": ["r²SCAN single point (12 atoms, 256 k-points, spin-polarised): 33 s on 4 vCPUs (Intel Xeon).", "NumPy and SciPy, dipolar sum over the spin density: 6 s on 4 vCPUs (Intel Xeon).", "r²SCAN single point with force-theorem magnetic anisotropy, continued from the converged state (12 atoms, 256 k-points, 2,048-point k-mesh for the non-self-consistent bands, spin-polarised): 15 min on 4 vCPUs (Intel Xeon).", "Together these used 64 vCPU-minutes."]}}